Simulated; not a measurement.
{"formula": "ScVPd14", "space_group": "P4/mmm", "property": "magnetocrystalline anisotropy and orbital moments", "method": {"name": "r²SCAN with spin–orbit coupling, in the projected form, by second variation, summed by tetrahedra", "program": "dft", "known_error": "On 20 ferromagnetic metals in our tests, given their measured structures and orders, it had the measured easy direction for 16 and the anisotropy constant within a factor of two for 10, but another order can reverse its sign. r²SCAN has no unique form for spins that can tilt. On 60 random magnets with small cells, in the DFT code but with smearing, older PAW data and coarser k-meshes, the spin–orbit part in its multicollinear form, which we trust less, differed from the projected form's by a median of 21%, and had the other sign for 6. In the projected form, second variation came within 10% of self-consistent runs for 56 of the 58 of those that had both."}, "notes": ["The anisotropy is for 0 K, and includes the dipolar energy. We haven't tested the orbital moments against measurements.", "An element's sites are numbered as they come in the structure.", "The remaining notes are on the crystal's structure and ground state.", "r²SCAN can give a metal moments that are too large, or that the real one lacks, and can choose the wrong order."], "caution": "Some of these results are doubtful; see the notes after them.", "values": {"anisotropy_constant_MJ_per_m3": -0.025, "anisotropy_energy_meV_per_magnetic_atom": -0.038, "easy_plane_at_right_angles_to": "c", "direction_is_clear_of_the_k_point_error": false, "spin_magnetisation_T": 0.05, "orbital_moments_μB": {"spins along c": {"Sc": -0.003, "V": -0.004, "Pd1": 0.003, "Pd2": 0.013, "Pd3": 0.012, "Pd4": 0.01, "Pd5": 0.011}, "spins along [110]": {"Sc": -0.001, "V": 0.013, "Pd1": 0.003, "Pd2": 0.015, "Pd3": 0.011, "Pd4": 0.01, "Pd5": 0.01}}}, "structure": {"cell": {"a": 5.522, "c": 7.874}, "sites": [["Sc", "1a", 0, 0, 0], ["V", "1c", 0.5, 0.5, 0], ["Pd", "1b", 0, 0, 0.5], ["Pd", "1d", 0.5, 0.5, 0.5], ["Pd", "2e", 0, 0.5, 0.5], ["Pd", "2f", 0, 0.5, 0], ["Pd", "8r", 0.2528, 0.2528, 0.2453]], "relaxed_in": "r²SCAN", "starting_structure": "a calculated one from the Alexandria database"}, "ground_state": {"method": "r²SCAN", "program": "dft", "energy_above_hull_meV_per_atom": 25, "magnetic_order": "ferromagnetic"}, "notes_on_the_results": {"notes": ["Spin–orbit coupling is added to the collinear state by second variation. In r²SCAN the spin moments within atomic spheres are V 1.61, Pd1 −0.07, Pd2 0.07, Pd3 −0.09, Pd4 −0.06, Pd5 −0.06 μB.", "The spins come out lying in the plane at right angles to c. Along c they cost 0.0382 meV per magnetic atom more, so K = −0.0255 MJ/m³, to within about 0.0175 from the k-points and how they are summed. K is too near its error, so which direction is easier isn't settled.", "In meV per magnetic atom, the energy along [110] less that along c is made of +0.0013 from spin–orbit coupling in second variation with smearing, −0.0368 from removing the smearing and −0.0027 from the dipolar fields between the atoms (without a sample's shape). Half the change in each element's spin–orbit energy is Sc −0.0003, V +0.0630, Pd −0.0474. That splits what two elements cause together equally between them, and would add up to the first part if second order were exact. Here the shares add up to +0.0153, which is far from it, so they are at best a rough guide to which element causes the anisotropy.", "Orbital moments are means over a site's atoms, projected on orthogonalised (Löwdin) atomic orbitals, in second variation, and positive where parallel to the atom's spin.", "The anisotropy field 2|K|/M would be 1.17 T, but no field, magnetic hardness or energy product is given as a value, since K's sign isn't settled.", "The elements' parts nearly cancel, so second variation may be far off a self-consistent result.", "The dipolar part is summed over the spin density of the run without spin–orbit coupling. It leaves out each atom's field on itself, taking an atom to be all the points that lie nearest to it. With touching spheres as the atoms, it would be −0.0029 meV per magnetic atom, in place of −0.0027.", "In its projected form, r²SCAN sees the spin density only along the direction that is being tested, so a tilt of the spins away from that direction has no exchange field.", "By the DFT code's own check, second variation's spin–orbit part may be off even in sign, through terms of higher order in the coupling or too coarse a k-mesh.", "The finest k-mesh has 1,960 points. The directions' energies are summed on it by tetrahedra, which have no smearing but converge more slowly with the k-mesh. The density, the spin and orbital moments and the elements' shares have a Gaussian smearing of 0.1 eV. The PAW data and the cutoff, of 429 eV, are the defaults of the DFT code."]}, "run_times": {"this_property": ["r²SCAN single point (16 atoms, 245 k-points, spin-polarised): 52 s on 8 vCPUs (Intel Xeon).", "NumPy and SciPy, dipolar sum over the spin density: 9 s on 8 vCPUs (Intel Xeon).", "r²SCAN single point with force-theorem magnetic anisotropy, continued from the converged state (16 atoms, 245 k-points, 1,960-point k-mesh for the non-self-consistent bands, spin-polarised): 8.0 min on 8 vCPUs (Intel Xeon).", "Together these used 72 vCPU-minutes."]}}